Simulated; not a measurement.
{"series": "Wet etching by water, with 6 further water molecules: Si–CH₃, with OH or F on the centre", "what_changes": "the number of F groups on the centre", "about": "These values are gathered from the members' own records, and the series may have further members that aren't given here. A pair of members is compared in the methods that have both. The methods disagree on it if two put it in opposite orders, each by more than any stated margin, and it's otherwise too close to tell if one is within that margin. Signs are counted likewise. A percentage is null where the mean size is within the margin. Agreement between methods doesn't show that they're right.", "quantities": [{"quantity": "the free-energy barrier at 25 °C, in kJ/mol, as the largest rise from the separate reactants, their complex or an intermediate", "methods_and_checks": ["Each cluster is a free molecule, whose name gives the bond that breaks after a dash, or as atoms 1 and 2 of its SMILES, and one step's rate isn't a film's etch rate. The functionals' values are def2-TZVPD single points by PySCF 2.15.1, in SMD water unless another continuum is named, on B3LYP-D4's structures, which a learned potential proposed, and with B3LYP-D4's vibrations. Any CCSD(T) is Psi4 1.11's DLPNO, with MP2's correction to the basis limit and ωB97M-V's solvation. The separate reactants are the cluster alone, and the etchant with its waters, each at 1 mol/L but for water, which is pure. Every method's barrier is along the path whose top is the lowest found by ωB97M-V, though it may start from a minimum beside that path, and every method's highest free energy is on that same path, which needn't be the lowest by the other methods. These calculations missed their check against measurements. ωB97M-V's barriers are 13 kJ/mol (17%) off on average for molecules in water, and order 49 of 53 clearly different pairs rightly, but its differences are about as far off as the measured ones are large. Against films' etch rates it's 27 kJ/mol (30%) off for Si, Ge and their compounds, and 44 (54%) too low for metals' oxides. It orders only 24 of 35 clear pairs of films rightly, and wrongly makes nitride faster than silica in dilute HF, and Ge slower than Si in H₂O₂."], "members": [{"member": "Si(OH)₃–CH₃", "note": "Dissociative.", "ωB97M-V": 197.7, "PBE0-D3(BJ)": 181.3, "r²SCAN-D4": 168.3, "LC-ωPBE-D3(BJ)": 195.3, "ωB97M-V in C-PCM": 201.1}, {"member": "SiF₃–CH₃", "note": "Associative.", "ωB97M-V": 145.3, "PBE0-D3(BJ)": 137.8, "r²SCAN-D4": 124.4, "LC-ωPBE-D3(BJ)": 140.8, "ωB97M-V in C-PCM": 149.3}], "agreement": {"margin": 4.0, "all methods": {"on_each_member's_sign": {"agree": 2, "disagree": 0}, "on_each_pair's_order": {"agree": 1, "disagree": 0}}, "PBE0-D3(BJ) against ωB97M-V": {"on_each_member's_sign": {"agree": 2, "disagree": 0}, "on_each_pair's_order": {"agree": 1, "disagree": 0}, "mean_difference": -11.9, "mean_absolute_difference_as_percent_of_the_mean_size": 7.0, "mean_absolute_difference_in_changes_between_members_as_percent_of_their_mean_size": 17.0}, "r²SCAN-D4 against ωB97M-V": {"on_each_member's_sign": {"agree": 2, "disagree": 0}, "on_each_pair's_order": {"agree": 1, "disagree": 0}, "mean_difference": -25.1, "mean_absolute_difference_as_percent_of_the_mean_size": 14.7, "mean_absolute_difference_in_changes_between_members_as_percent_of_their_mean_size": 16.2}, "LC-ωPBE-D3(BJ) against ωB97M-V": {"on_each_member's_sign": {"agree": 2, "disagree": 0}, "on_each_pair's_order": {"agree": 1, "disagree": 0}, "mean_difference": -3.45, "mean_absolute_difference_as_percent_of_the_mean_size": 2.0, "mean_absolute_difference_in_changes_between_members_as_percent_of_their_mean_size": 4.0}, "ωB97M-V in C-PCM against ωB97M-V": {"on_each_member's_sign": {"agree": 2, "disagree": 0}, "on_each_pair's_order": {"agree": 1, "disagree": 0}, "mean_difference": 3.7, "mean_absolute_difference_as_percent_of_the_mean_size": 2.2, "mean_absolute_difference_in_changes_between_members_as_percent_of_their_mean_size": 1.1}}}, {"quantity": "the path's highest free energy above the separate reactants at 25 °C, in kJ/mol", "methods_and_checks": ["Each cluster is a free molecule, whose name gives the bond that breaks after a dash, or as atoms 1 and 2 of its SMILES, and one step's rate isn't a film's etch rate. The functionals' values are def2-TZVPD single points by PySCF 2.15.1, in SMD water unless another continuum is named, on B3LYP-D4's structures, which a learned potential proposed, and with B3LYP-D4's vibrations. Any CCSD(T) is Psi4 1.11's DLPNO, with MP2's correction to the basis limit and ωB97M-V's solvation. The separate reactants are the cluster alone, and the etchant with its waters, each at 1 mol/L but for water, which is pure. Every method's barrier is along the path whose top is the lowest found by ωB97M-V, though it may start from a minimum beside that path, and every method's highest free energy is on that same path, which needn't be the lowest by the other methods. These calculations missed their check against measurements. ωB97M-V's barriers are 13 kJ/mol (17%) off on average for molecules in water, and order 49 of 53 clearly different pairs rightly, but its differences are about as far off as the measured ones are large. Against films' etch rates it's 27 kJ/mol (30%) off for Si, Ge and their compounds, and 44 (54%) too low for metals' oxides. It orders only 24 of 35 clear pairs of films rightly, and wrongly makes nitride faster than silica in dilute HF, and Ge slower than Si in H₂O₂."], "members": [{"member": "Si(OH)₃–CH₃", "ωB97M-V": 197.7, "PBE0-D3(BJ)": 181.3, "r²SCAN-D4": 168.3, "LC-ωPBE-D3(BJ)": 195.3, "ωB97M-V in C-PCM": 201.1}, {"member": "SiF₃–CH₃", "ωB97M-V": 145.3, "PBE0-D3(BJ)": 137.8, "r²SCAN-D4": 124.4, "LC-ωPBE-D3(BJ)": 140.8, "ωB97M-V in C-PCM": 149.3}], "agreement": {"margin": 4.0, "all methods": {"on_each_member's_sign": {"agree": 2, "disagree": 0}, "on_each_pair's_order": {"agree": 1, "disagree": 0}}, "PBE0-D3(BJ) against ωB97M-V": {"on_each_member's_sign": {"agree": 2, "disagree": 0}, "on_each_pair's_order": {"agree": 1, "disagree": 0}, "mean_difference": -11.9, "mean_absolute_difference_as_percent_of_the_mean_size": 7.0, "mean_absolute_difference_in_changes_between_members_as_percent_of_their_mean_size": 17.0}, "r²SCAN-D4 against ωB97M-V": {"on_each_member's_sign": {"agree": 2, "disagree": 0}, "on_each_pair's_order": {"agree": 1, "disagree": 0}, "mean_difference": -25.1, "mean_absolute_difference_as_percent_of_the_mean_size": 14.7, "mean_absolute_difference_in_changes_between_members_as_percent_of_their_mean_size": 16.2}, "LC-ωPBE-D3(BJ) against ωB97M-V": {"on_each_member's_sign": {"agree": 2, "disagree": 0}, "on_each_pair's_order": {"agree": 1, "disagree": 0}, "mean_difference": -3.45, "mean_absolute_difference_as_percent_of_the_mean_size": 2.0, "mean_absolute_difference_in_changes_between_members_as_percent_of_their_mean_size": 4.0}, "ωB97M-V in C-PCM against ωB97M-V": {"on_each_member's_sign": {"agree": 2, "disagree": 0}, "on_each_pair's_order": {"agree": 1, "disagree": 0}, "mean_difference": 3.7, "mean_absolute_difference_as_percent_of_the_mean_size": 2.2, "mean_absolute_difference_in_changes_between_members_as_percent_of_their_mean_size": 1.1}}}, {"quantity": "the free energy of the whole reaction with the neutral reagent, between separate molecules with no explicit water at 25 °C, in kJ/mol", "methods_and_checks": ["Each cluster is a free molecule, whose name gives the bond that breaks after a dash, or as atoms 1 and 2 of its SMILES, and one step's rate isn't a film's etch rate. The functionals' values are def2-TZVPD single points by PySCF 2.15.1, in SMD water unless another continuum is named, on B3LYP-D4's structures, which a learned potential proposed, and with B3LYP-D4's vibrations. Any CCSD(T) is Psi4 1.11's DLPNO, with MP2's correction to the basis limit and ωB97M-V's solvation. The separate reactants are the cluster alone, and the etchant with its waters, each at 1 mol/L but for water, which is pure.", "Against eight measured equilibria, ωB97M-V's net reactions are 28 kJ/mol (109%) too favourable for the four in which HF replaces a borate's OH, and 6 (47%) off on average for the rest."], "members": [{"member": "Si(OH)₃–CH₃", "ωB97M-V": -99.2, "PBE0-D3(BJ)": -93.7, "r²SCAN-D4": -103.7, "LC-ωPBE-D3(BJ)": -94.5, "CCSD(T)": -100.1, "ωB97M-V in C-PCM": -107.6}, {"member": "SiF₃–CH₃", "ωB97M-V": -81.3, "PBE0-D3(BJ)": -76.2, "r²SCAN-D4": -86.6, "LC-ωPBE-D3(BJ)": -76.2, "CCSD(T)": -84.9, "ωB97M-V in C-PCM": -90.8}], "agreement": {"margin": 4.0, "all methods": {"on_each_member's_sign": {"agree": 2, "disagree": 0}, "on_each_pair's_order": {"agree": 1, "disagree": 0}}, "PBE0-D3(BJ) against ωB97M-V": {"on_each_member's_sign": {"agree": 2, "disagree": 0}, "on_each_pair's_order": {"agree": 1, "disagree": 0}, "mean_difference": 5.3, "mean_absolute_difference_as_percent_of_the_mean_size": 5.9, "mean_absolute_difference_in_changes_between_members_as_percent_of_their_mean_size": 2.2}, "r²SCAN-D4 against ωB97M-V": {"on_each_member's_sign": {"agree": 2, "disagree": 0}, "on_each_pair's_order": {"agree": 1, "disagree": 0}, "mean_difference": -4.9, "mean_absolute_difference_as_percent_of_the_mean_size": 5.4, "mean_absolute_difference_in_changes_between_members_as_percent_of_their_mean_size": 4.5}, "LC-ωPBE-D3(BJ) against ωB97M-V": {"on_each_member's_sign": {"agree": 2, "disagree": 0}, "on_each_pair's_order": {"agree": 1, "disagree": 0}, "mean_difference": 4.9, "mean_absolute_difference_as_percent_of_the_mean_size": 5.4, "mean_absolute_difference_in_changes_between_members_as_percent_of_their_mean_size": 2.2}, "CCSD(T) against ωB97M-V": {"on_each_member's_sign": {"agree": 2, "disagree": 0}, "on_each_pair's_order": {"agree": 1, "disagree": 0}, "mean_difference": -2.25, "mean_absolute_difference_as_percent_of_the_mean_size": 2.5, "mean_absolute_difference_in_changes_between_members_as_percent_of_their_mean_size": 15.1}, "ωB97M-V in C-PCM against ωB97M-V": {"on_each_member's_sign": {"agree": 2, "disagree": 0}, "on_each_pair's_order": {"agree": 1, "disagree": 0}, "mean_difference": -8.95, "mean_absolute_difference_as_percent_of_the_mean_size": 9.9, "mean_absolute_difference_in_changes_between_members_as_percent_of_their_mean_size": 6.1}}}]}